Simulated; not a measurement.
{"formula": "MgNb2Co3Sb3", "space_group": "Cc", "property": "elastic stiffness", "method": {"name": "r²SCAN, from the stresses under strains of about 1% with the atoms relaxed, at 0 K", "program": "dft", "known_error": "In our tests of r²SCAN on semiconductors and insulators without moments, the bulk modulus was typically 6% from the measured one (167 crystals), and the shear modulus 4%, mostly too high (57)."}, "notes": ["The constants are the independent ones, in Voigt's notation, with x along a and y in the plane of a and b.", "The first three moduli are a polycrystal's, as Hill's means of Reuss's and Voigt's bounds, and they give the sound speeds and the Debye temperature. The hydrostatic bulk modulus is a single crystal's, in the limit of zero pressure. The minimum conductivity is Cahill's estimate of what vibrations alone would carry in the same solid fully disordered, at high temperature, and isn't the crystal's.", "An elastically stable crystal can still have unstable vibrations.", "The values leave out spin–orbit coupling."], "caution": "The crystal's structure or ground state is in some doubt; see the notes after the results.", "structure": {"cell": {"a": 7.275, "b": 12.602, "c": 7.273, "beta": 109.48}, "sites": [["Mg", "4a", 0, 0.0851, 0], ["Nb", "4a", 0.0005, 0.251, 0.5056], ["Nb", "4a", 0.0061, 0.4167, 0.0054], ["Co", "4a", 0.364, 0.4067, 0.1144], ["Co", "4a", 0.3718, 0.2411, 0.6361], ["Co", "4a", 0.3947, 0.0834, 0.1361], ["Sb", "4a", 0.2441, 0.0792, 0.755], ["Sb", "4a", 0.2502, 0.2475, 0.2569], ["Sb", "4a", 0.2619, 0.4189, 0.7494]], "relaxed_in": "r²SCAN", "starting_structure": "a calculated one from the Open Quantum Materials Database"}, "values": {"bulk_modulus_GPa": 146, "shear_modulus_GPa": 85.8, "young_modulus_GPa": 215, "poisson_ratio": 0.25, "elastically_stable": true, "elastic_constants_GPa": {"C11": 258, "C12": 86.3, "C13": 93.5, "C22": 256, "C23": 96.6, "C33": 249, "C44": 91.9, "C55": 92.3, "C66": 85.5, "C15": -10.9, "C25": 10.6, "C35": -0.8, "C46": 10.2}, "density_g_per_cm3": 7.95, "hydrostatic_bulk_modulus_GPa": 146, "bulk_modulus_bounds_GPa": [146, 146], "shear_modulus_bounds_GPa": [85.1, 86.4], "universal_anisotropy_index": 0.08, "bulk_over_shear_modulus": 1.71, "young_moduli_along_x_y_z_GPa": [210, 205, 196], "linear_compressibilities_along_x_y_z_per_TPa": [2.29, 2.28, 2.27], "longitudinal_sound_speed_km_per_s": 5.73, "transverse_sound_speed_km_per_s": 3.28, "mean_sound_speed_km_per_s": 3.65, "debye_temperature_K": 419, "minimum_lattice_thermal_conductivity_W_per_m_K": 1.0}, "ground_state": {"method": "r²SCAN", "program": "dft", "energy_above_hull_meV_per_atom": 0, "magnetic_order": "none"}, "notes_on_the_results": {"notes": ["The remaining notes are on the crystal's structure and ground state.", "Without spin–orbit coupling, a narrow gap in r²SCAN of a compound of Sb, Te, Hg or Tl can be too wide as well as too narrow."]}, "run_times": {"this_property": ["r²SCAN relaxation in a fixed cell for the elastic constants, 8 runs (18 atoms, 4×4×4 k-mesh, 4 steps): 15 to 67 s each on 16 vCPUs, summing to 5.1 min."]}}